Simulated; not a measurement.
{"fragment": "CH3Cl", "formula": "CH3Cl", "face": "TaSi₂(10-12)", "about": "Part of a network of reactions for the thermal atomic layer deposition of TaSi2 on itself. The slab was cut from the crystal at rev-vdW-DF2's lattice (a = 4.800, c = 6.586 Å), and is 7.6 Å thick, with its lowest 52% of atoms held and Si outermost. In rev-vdW-DF2 it had the lowest surface energy of 24 endings of 6 low-index faces that aren't polar, each in its smallest cell, at chemical potentials midway between those of the film's equilibria with its two neighbouring solids. In rev-vdW-DF2's tests of this slab with Cl, CO and an adatom, a finer k-mesh than the energies' moved an energy of adsorption by up to 0.009 eV (0.6%), a wider cell (where the site was the same) by 0.01 eV (0.7%), and more held layers by 0.06 eV (3.8%), where the percentages are of those energies' mean size.", "method": "Plane-wave PAW DFT. rev-vdW-DF2 made the structures and vibrations, from starts that learned potentials proposed, and r²SCAN+rVV10, optB88-vdW and RPBE are single points on those structures. optB88-vdW is close kin to rev-vdW-DF2, so their agreement shows little, and RPBE has no dispersion, so it binds large fragments too weakly. A star marks what is adsorbed. Each fragment is alone in its cell on a clean face, where a film that grows is crowded and rough. Energies are electronic, with no zero-point energy unless they say so. The slab is Ta27Si60, with its lowest 45 atoms held, in a cell of 1.53 nm² by 25 Å, with a dipole correction. Its k-mesh is 2×2 shifted for structures and 3×3 shifted for energies, which are extrapolated from a Gaussian smearing of 0.2 eV. Each energy had a search for lower electronic states. rev-vdW-DF2's also tested for a magnet, and the other methods have spin only where it found one. Free molecules and solids were relaxed in rev-vdW-DF2 too, in cells and meshes of their own, and each method has one cutoff for them and the slab. Atoms count as bonded within 1.22 times the sum of their covalent radii plus 0.1 Å, and hollows of different stacking aren't told apart. Wavenumbers are with the slab held still, so by the reduced mass the stretch of a bond to one of its atoms is too low, by up to about half where that atom is much the lighter.", "search": "The learned potential PET-MAD relaxed 40 starts, which were made by docking it at random sites. It then tried 16 changes to the lowest. Another learned potential relaxed 96 more starts. DFT relaxed 5 of the proposed structures.", "known_errors": ["Against 9 binding energies of H, O and small molecules on Ru, Rh and Ir, derived from measurements, the mean absolute error was 0.33 eV (29% of the mean size) in rev-vdW-DF2, 0.49 (43%) in r²SCAN+rVV10, 0.33 (29%) in optB88-vdW and 0.29 (25%) in RPBE. In rev-vdW-DF2, all of them were too strong. RPBE's error is mostly that of NH₃ and two alkanes, which it binds too weakly or not at all. In rev-vdW-DF2, 7 differences between them of over 0.2 eV (0.61 on average) were 25% off, and 100% had the right sign. So rev-vdW-DF2 missed our pass mark (0.2 eV and 25%, with differences under 50% off and 85% right in sign). Trends between faces are barely tested. No measured case had a halogen, a precursor or a large ligand, or was on Mo or a compound.", "A random 75 early fragments were searched again, about three times as hard and from another seed. In rev-vdW-DF2 that found a state over 0.1 eV lower (3% of a mean formation energy) in 6 of them, by at most 0.8 eV. The larger ones among them had had about 50 to 65 starts on PET-MAD, where later ones have 112."], "adsorption_energy_eV": {"reaction": "CH3Cl(g) → CH3Cl*", "rev-vdW-DF2": -0.35, "r²SCAN+rVV10": -0.4, "optB88-vdW": -0.37, "RPBE": 0.21, "range": "0.61 eV, 183% of their mean size (0.05 eV without RPBE)", "signs": "differ, but only by RPBE's"}, "formation_energy_eV": {"reaction": "CH4(g) + HCl(g) → CH3Cl* + H2(g)", "rev-vdW-DF2": 0.49, "r²SCAN+rVV10": 0.54, "optB88-vdW": 0.46, "RPBE": 1.14, "range": "0.68 eV, 103% of their mean size (0.08 eV without RPBE)", "signs": "agree"}, "desorption": {"about": "Whole, by detailed balance with an ideal gas, assuming that every collision sticks with no barrier, on 15 sites a nm². It may react sooner. The adsorbate's atoms vibrate harmonically on a rigid slab, with imaginary modes and those under 50 cm⁻¹ raised to that, which understates the entropy of what is loosely bound.", "°C": [200, 300, 400], "rev-vdW-DF2_zero_point_change_on_adsorbing_eV": 0.03, "free_energy_of_adsorption_at_10_Pa_eV": {"rev-vdW-DF2": [0.77, 0.99, 1.21], "r²SCAN+rVV10": [0.72, 0.94, 1.16], "optB88-vdW": [0.75, 0.97, 1.19]}, "log10_rate_constant_per_s": {"rev-vdW-DF2": [12.3, 12.7, 13.0], "r²SCAN+rVV10": [11.7, 12.3, 12.7], "optB88-vdW": [12.1, 12.6, 12.9], "range": [0.6, 0.4, 0.3]}, "unbound_at_this_structure_or_too_weakly_bound_for_a_rate_in": ["RPBE"]}, "in_rev-vdW-DF2": {"bonded": "Cl to 1 Ta", "bonds_to_the_slab_Å": {"Cl5–Ta(s)": [2.79]}, "own_bonds_Å": {"C1–H2": 1.1, "C1–H3": 1.1, "C1–H4": 1.09, "C1–Cl5": 1.81}, "bader_charge_e": -0.03, "bader_charges_e": {"C1": 0.09, "H2": 0.06, "H3": 0.06, "H4": 0.06, "Cl5": -0.3}, "work_function_eV": {"clean": 4.94, "with_it": 4.43}, "d_band_centre_of_the_bonded_atoms_when_clean_eV": 0.62, "largest_move_of_a_slab_atom_Å": 0.1, "wavenumbers_cm-1": "63 68 89 107 137 173 633 984 986 1305 1405 1413 2962 3063 3086", "poses_and_their_eV_above_it_on_the_structures_mesh": [["Cl to 1 Ta", 0.0], ["no bond to the slab", 0.06], ["Cl to 1 Ta", 0.06]], "structure_Å": "C1 0.00 0.00 2.78; H2 -0.95 -0.48 2.50; H3 0.08 0.99 2.32; H4 0.15 0.03 3.86; Cl5 1.33 -1.02 2.09; Ta(s) 1.17 -1.18 -0.69"}, "run_times": ["a search for a fragment's poses with the learned potential PET-MAD (92 atoms): 143 s on 16 vCPUs (AMD EPYC).", "relaxations with a learned potential, and not DFT (92 atoms): 14 s on one shared H100.", "rev-vdW-DF2 relaxation of a slab, 6 runs (87 to 92 atoms): 36 to 1,045 s each on 16 vCPUs (AMD EPYC, Intel Xeon).", "rev-vdW-DF2 single point on a slab, with a search for lower electronic states, 3 runs (87 to 92 atoms): 24 to 328 s each on 16 vCPUs (AMD EPYC).", "r²SCAN+rVV10 single point on a slab, with a search for lower electronic states, 2 runs (87 to 92 atoms): 135 to 205 s each on 16 vCPUs (AMD EPYC).", "optB88-vdW single point on a slab, with a search for lower electronic states, 2 runs (87 to 92 atoms): 43 to 71 s each on 16 vCPUs (AMD EPYC).", "RPBE single point on a slab, with a search for lower electronic states, 2 runs (87 to 92 atoms): 48 to 278 s each on 16 vCPUs (AMD EPYC, Intel Xeon).", "rev-vdW-DF2 force constants of an adsorbate by finite differences in the DFT code (92 atoms): 570 s on 16 vCPUs (AMD EPYC)."]}